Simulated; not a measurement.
{"formula": "CaThBr6", "space_group": "Pmma", "property": "effective masses", "method": {"name": "r²SCAN+rVV10 without spin–orbit coupling or phonons, as the bare bands' conductivity masses, averaged over each edge's carriers at 300 K", "program": "The DFT code and BoltzTraP2 26.3.1"}, "notes": ["The layers lie in the ab plane.", "A carrier's mass is the harmonic mean over directions.", "The distance to the next band is the least at one k-point, among the states within 0.1 eV of the edge.", "A density-of-states mass gives the effective density of states at 300 K, and can lie under the conductivity mass where a band isn't parabolic.", "In reality an actinide's 5f bands are much changed by spin–orbit coupling and by correlation, which are left out, so the figures for any edge that is made of them are only a rough guide.", "Coordinates of k are in the reciprocal axes of the conventional cell.", "The remaining notes are on the crystal's structure and ground state.", "The gap of a halide in r²SCAN+rVV10 is typically 25 to 35% too narrow, by our tests."], "caution": "Some of these results are doubtful; see the notes after them.", "values": {"electron_mass_mₑ": 15, "electron_masses_by_direction_mₑ": {"along a": 8.7, "along c": 17, "along b": 46}, "electron_mass_within_layers_mₑ": 15, "electron_density_of_states_mass_mₑ": 10, "effective_density_of_conduction_states_at_300_K_per_cm3": 8.4e+20, "conduction_bottom_at": "Γ", "distance_to_the_next_conduction_band_eV": 0.0, "hole_mass_mₑ": 1.5, "hole_masses_by_direction_mₑ": {"along a": 0.64, "along b": 2.4, "along c": 46}, "hole_mass_within_layers_mₑ": 1.0, "hole_density_of_states_mass_mₑ": 2.1, "effective_density_of_valence_states_at_300_K_per_cm3": 7.5e+19, "valence_top_at": "Γ", "distance_to_the_next_valence_band_eV": 0.1}, "structure": {"cell": {"a": 9.08, "b": 4.211, "c": 12.13}, "sites": [["Ca", "2e", 0.25, 0, 0.2328], ["Th", "2f", 0.25, 0.5, 0.7564], ["Br", "2e", 0.25, 0, 0.587], ["Br", "2f", 0.25, 0.5, 0.0664], ["Br", "4i", 0.0668, 0, 0.8633], ["Br", "4j", 0.0565, 0.5, 0.3478]], "relaxed_in": "r²SCAN+rVV10", "starting_structure": "a calculated one from the Materials Project"}, "ground_state": {"method": "r²SCAN+rVV10", "program": "dft", "energy_above_hull_meV_per_atom": 42, "magnetic_order": "none"}, "notes_on_the_results": {"notes": ["With spin–orbit coupling the conduction bottom is at a point near k = (0, 0.33, 0), so the electrons' masses may differ from these."], "on_the_method": {"known_error": "We have no test on bands as narrow as its electrons', whose masses depend strongly on the functional, and whose real carriers often hop as small polarons."}}, "run_times": {"this_property": ["r²SCAN+rVV10 single point with band energies, 5 runs (16 atoms, 24 k-points): from 10 s (bands at 30 k-points) to 29 s (bands at 320 k-points) on 16 vCPUs (AMD EPYC), summing to 1.7 min.", "BoltzTraP2, band interpolation and Boltzmann transport (16 atoms, 12 bands, 291 irreducible k-points): 5 s on 4 vCPUs (Intel Xeon).", "Together these used 28 vCPU-minutes."]}}